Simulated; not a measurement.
{"formula": "Y3Rh2PtZn3", "space_group": "P-62m", "property": "Bader charges", "method": {"name": "r²SCAN, with Bader's analysis of the density", "program": "our DFT code", "known_error": "In our tests on over 100 crystals, our DFT code's and VASP's mean charges of an element differed by 0.01 e in the median, and by about 0.3 e at most, in perchlorates, where our DFT code's match a calculation with all the electrons."}, "notes": ["A Bader charge is not an oxidation state: in a salt it's usually smaller, and in an alloy it also counts how the atoms share the space.", "Our own script averages the atoms' charges, and gives any maximum of the density on a bond between two like atoms of a non-metal or metalloid to those atoms.", "Electrons between the atoms, as in an electride, count as an atom's unless the density has a maximum there.", "The values leave out spin–orbit coupling."], "structure": {"cell": {"a": 7.125, "c": 3.887}, "sites": [["Y", "3f", 0.4093, 0, 0], ["Rh", "2d", "1/3", "2/3", 0.5], ["Pt", "1a", 0, 0, 0], ["Zn", "3g", 0.7497, 0, 0.5]], "relaxed_in": "r²SCAN", "starting_structure": "a calculated one from the Open Quantum Materials Database"}, "values": {"mean_charges_e": {"Y": 1.67, "Rh": -1.67, "Pt": -1.55, "Zn": -0.04}, "mean_basin_volumes_Å3": {"Y": 15.1, "Rh": 25.8, "Pt": 25.0, "Zn": 16.3}}, "ground_state": {"method": "r²SCAN", "program": "our DFT code", "energy_above_hull_meV_per_atom": 25, "magnetic_order": "none"}, "run_times": {"this_property": ["Our DFT code, r²SCAN single point with Bader charges (9 atoms, 637 k-points): 33 s on 4 vCPUs (AMD EPYC)."]}}